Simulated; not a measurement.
{"formula": "SrV2O6", "space_group": "C2/m", "property": "elastic stiffness", "method": {"name": "r²SCAN, from the stresses under strains of about 1% with the atoms relaxed, at 0 K", "program": "dft", "known_error": "In our tests of r²SCAN on semiconductors and insulators without moments, the bulk modulus was typically 6% from the measured one (167 crystals), and the shear modulus 4%, mostly too high (57)."}, "notes": ["The constants are the independent ones, in Voigt's notation, with x along a and y in the plane of a and b.", "The first three moduli are a polycrystal's, as Hill's means of Reuss's and Voigt's bounds, and they give the sound speeds and the Debye temperature. The hydrostatic bulk modulus is a single crystal's, in the limit of zero pressure. The minimum conductivity is Cahill's estimate of what vibrations alone would carry in the same solid fully disordered, at high temperature, and isn't the crystal's.", "An elastically stable crystal can still have unstable vibrations.", "The remaining notes are on the crystal's structure and ground state.", "In our tests on thirteen oxides of pentavalent V, the gap in r²SCAN was from 13% narrower than the measured one to 30% wider, and more often wider."], "caution": "Some of these results are doubtful; see the notes after them.", "structure": {"cell": {"a": 10.538, "b": 3.704, "c": 7.284, "beta": 103.29}, "sites": [["Sr", "2a", 0, 0, 0], ["V", "4i", 0.2357, 0, 0.6637], ["O", "4i", 0.0947, 0, 0.717], ["O", "4i", 0.2465, 0, 0.3983], ["O", "4i", 0.3529, 0, 0.8632]], "relaxed_in": "r²SCAN", "starting_structure": "a calculated one from the Open Quantum Materials Database"}, "values": {"bulk_modulus_GPa": 26.4, "shear_modulus_GPa": 22.4, "young_modulus_GPa": 52.4, "poisson_ratio": 0.17, "elastically_stable": true, "elastic_constants_GPa": {"C11": 25.9, "C12": 4.8, "C13": 19.7, "C22": 155, "C23": 30.9, "C33": 57.1, "C44": 56.5, "C55": 38.5, "C66": 16.1, "C15": -20.0, "C25": 0.2, "C35": -22.1, "C46": 25.2}, "density_g_per_cm3": 3.43, "hydrostatic_bulk_modulus_GPa": 14.1, "bulk_modulus_bounds_GPa": [14.1, 38.7], "shear_modulus_bounds_GPa": [10.4, 34.4], "universal_anisotropy_index": 13, "bulk_over_shear_modulus": 1.18, "young_moduli_along_x_y_z_GPa": [14.0, 133, 34.8], "linear_compressibilities_along_x_y_z_per_TPa": [58.4, 2.64, 9.86], "longitudinal_sound_speed_km_per_s": 4.05, "transverse_sound_speed_km_per_s": 2.56, "mean_sound_speed_km_per_s": 2.81, "debye_temperature_K": 337, "minimum_lattice_thermal_conductivity_W_per_m_K": 0.82}, "ground_state": {"method": "r²SCAN", "program": "dft", "energy_above_hull_meV_per_atom": 18, "magnetic_order": "none"}, "notes_on_the_results": {"notes": ["The crystal is so anisotropic that its polycrystal's moduli are only a rough guide.", "The remaining notes are on the crystal's structure and ground state.", "The crystal lies 18 meV per atom above another structure of this formula, a measured one (COD 1540209) in space group Pnma."]}, "run_times": {"this_property": ["r²SCAN relaxation in a fixed cell for the elastic constants, 9 runs (9 atoms, 144 k-points): from 11 s (2 steps) to 27 s (6 steps) on 16 vCPUs (Intel Xeon), summing to 2.3 min."]}}